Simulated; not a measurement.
{"formula": "MgIn6Bi2", "space_group": "C2/c", "property": "Bader charges", "method": {"name": "r²SCAN+rVV10, with Bader's analysis of the density", "program": "our DFT code", "known_error": "In our tests on over 100 crystals, our DFT code's and VASP's mean charges of an element differed by 0.01 e in the median, and by about 0.3 e at most, in perchlorates, where our DFT code's match a calculation with all the electrons."}, "notes": ["Sites are numbered by element in the order of the structure's list, and are given only where an element's atoms differ by 0.05 e or more.", "A Bader charge is not an oxidation state: in a salt it's usually smaller, and in an alloy it also counts how the atoms share the space.", "Our own script averages the atoms' charges, and gives any maximum of the density on a bond between two like atoms of a non-metal or metalloid to those atoms.", "Electrons between the atoms, as in an electride, count as an atom's unless the density has a maximum there.", "The values leave out spin–orbit coupling."], "caution": "The crystal's structure or ground state is in some doubt; see the notes after the results.", "structure": {"cell": {"a": 12.698, "b": 11.63, "c": 8.608, "beta": 129.79}, "sites": [["Mg", "4e", 0, 0.2247, 0.25], ["In", "8f", 0.0401, 0.3842, 0.971], ["In", "8f", 0.0874, 0.1025, 0.6613], ["In", "8f", 0.225, 0.1668, 0.1247], ["Bi", "8f", 0.2316, 0.4084, 0.4782]], "relaxed_in": "r²SCAN+rVV10", "starting_structure": "a calculated one from the Alexandria database"}, "values": {"mean_charges_e": {"Mg": 1.42, "In": 0.01, "Bi": -0.75}, "charges_of_unlike_sites_e": {"In1": 0.0, "In2": -0.01, "In3": 0.05}, "mean_basin_volumes_Å3": {"Mg": 9.0, "In": 26.9, "Bi": 37.0}}, "ground_state": {"method": "r²SCAN+rVV10", "program": "our DFT code", "energy_above_hull_meV_per_atom": 65, "magnetic_order": "none"}, "notes_on_the_results": {"notes": ["The remaining notes are on the crystal's structure and ground state.", "The crystal's relaxation moved far from the starting structure."]}, "run_times": {"this_property": ["Our DFT code, r²SCAN+rVV10 single point with Bader charges (18 atoms, 180 k-points): 27 s on 16 vCPUs (Intel Xeon)."]}}